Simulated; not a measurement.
{"formula": "NaInOSe", "space_group": "Pmc2_1", "property": "relaxed structure and formation energy", "method": {"name": "r²SCAN", "program": "our DFT code", "known_error": "On compounds other than oxides and halides in our tests, it missed measured formation enthalpies by 0.06 eV per atom and volumes by 1.6% on average. Its competing phases and elements may have used any of our builds. Put on one zero, their energies agreed within 0.13 meV per atom in nine of ten, but about one magnetic run in fifty ended in another state."}, "notes": ["A learned potential took the relaxation's first steps, and DFT finished it. No distortion of lower symmetry was looked for, except any that an order of spins or orbitals brings, so the crystal may be unstable against one.", "The hull is built from a list of measured and predicted phases of these elements, in the same method. Most of those were relaxed by a learned potential and then loosely by DFT, which in a few left the potential's cell as it was.", "Our list of phases has no other structure of this formula, so none was compared.", "The gap of an oxide of Zn, Cd, In or tetravalent Sn in r²SCAN is often half the real one."], "values": {"formation_energy_eV_per_atom": -1.371, "energy_above_hull_meV_per_atom": 74, "cohesive_energy_eV_per_atom": 3.58, "band_gap_eV": 2.13, "gap_is_direct": false, "least_direct_gap_eV": 2.18, "density_g_per_cm3": 4.19, "volume_Å3_per_atom": 23.07, "magnetic_order": "none", "dimensions_of_bonding": 3, "is_polar": true, "nearest_neighbours_Å": {"In–O": 2.05, "Na–O": 2.39, "In–Se": 2.58}, "neighbours": {"Na": "2 O at 2.39 Å (117° apart) and 3 Se (1 at 2.92, 1 at 3.05 and 1 at 3.14 Å) [NaO₂Se₃ trigonal bipyramid]", "In": "2 O at 2.05 and 2.07 Å (117° apart) and 2 Se at 2.58 Å [InO₂Se₂ tetrahedron, angles 104 to 117°]", "O": "2 In at 2.05 and 2.07 Å (118° apart) and 2 Na at 2.39 Å", "Se": "2 In at 2.58 Å (104° apart) and 3 Na (1 at 2.92, 1 at 3.05 and 1 at 3.14 Å)"}, "shortest_distances_of_other_pairs_Å": {"Na–In": 3.4, "In–In": 3.53}, "lowest_mixture_of_other_formulas": [{"formula": "NaInO2", "space_group": "R-3m", "share_of_atoms": 0.5, "formation_energy_eV_per_atom": -1.88, "structure_is_from": "the Materials Project"}, {"formula": "NaInSe2", "space_group": "R-3m", "share_of_atoms": 0.5, "formation_energy_eV_per_atom": -1.011, "structure_is_from": "the Materials Project"}], "energy_above_that_mixture_meV_per_atom": 74}, "structure": {"cell": {"a": 4.07, "b": 7.506, "c": 6.041}, "sites": [["Na", "2a", 0, 0.2199, 0], ["In", "2b", 0.5, 0.3778, 0.4069], ["O", "2b", 0.5, 0.3796, 0.0634], ["Se", "2a", 0, 0.1868, 0.5183]], "relaxed_in": "r²SCAN", "before_relaxation": {"source": "a calculated one from the Open Quantum Materials Database", "space_group": "Pmc2_1", "cell": {"a": 4.052, "b": 7.463, "c": 6.067}, "sites": [["Na", "2a", 0, 0.2187, 0], ["In", "2b", 0.5, 0.3754, 0.4107], ["O", "2b", 0.5, 0.3773, 0.0658], ["Se", "2a", 0, 0.1803, 0.525]]}}, "repeats": [{"of": "relaxation and ground state", "report": ["VASP relaxed NaInOSe again in r²SCAN, from our DFT code's structure but with its own starting spins, with VASP's own PAW files and energies of the elements. Our DFT code's values are in brackets.", "It has space group Pmc2_1, with a = 4.070 Å (4.070 Å), b = 7.487 Å (7.506 Å), c = 6.037 Å (6.041 Å), and no atom shifted by more than 0.006 Å within the cell.", "Formation energy: −1.378 eV per atom (−1.371).", "Volume: 23.00 Å³ per atom (23.07).", "Gap: 2.13 eV (2.13)."], "run_times": {"this_calculation": ["The learned potential PET-OMat, finite-difference Hessian to precondition DFT's relaxation (8 atoms): 10 s on 4 vCPUs (AMD EPYC)."]}}], "notes_on_the_results": {"notes": ["Through its 2 O and 3 Se, Na shares edges with 2 Na and 2 In, and corners with 4 Na (Na–O/Se–Na 117 to 171°) and 6 In. Through its 2 O and 2 Se, In shares edges with 2 Na, and corners with 6 Na and 4 In (In–O/Se–In 104 to 118°).", "The formation energy is relative to bcc Na, tetragonal In, O₂ molecules and trigonal Se.", "No moments survive from a start with parallel spins.", "The band gap is indirect, from a point near k = (0.5, 0, 0.31) to Γ. The least direct gap lies at Γ. Here k is in the reciprocal axes of the conventional cell."]}, "run_times": {"relaxation_and_ground_state": ["The learned potential PET-MAD, first guess at the structure, which DFT may not use (8 atoms): 7 s on 4 vCPUs (AMD EPYC).", "Our DFT code, r²SCAN single point, 2 runs (8 atoms): 19 s (48 k-points, spin-polarised) and 20 s (200 k-points) on 4 vCPUs (Intel Xeon).", "Our DFT code, r²SCAN relaxation (8 atoms, 48 k-points, 5 steps): 17 s on 4 vCPUs (Intel Xeon).", "Our DFT code, r²SCAN single point with band energies, 3 runs (8 atoms, 48 k-points): from 9 s (bands at 10 k-points) to 23 s (bands at 87 k-points) on 4 vCPUs (Intel Xeon), summing to 46 s.", "Together these used 7.3 vCPU-minutes."]}}